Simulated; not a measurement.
{"formula": "La2BiNF", "space_group": "I-4m2", "property": "orbital make-up of the electronic states", "method": {"name": "r²SCAN, with Löwdin's projections of the states", "program": "our DFT code", "known_error": "In our tests on 61 crystals, our DFT code and VASP agreed within 0.05 eV on a centre and 1 point on a share nine times in ten, but another choice of orbitals often changes a share by 10 to 60% of itself, and typically moves a centre by 0.1 eV, or by 0.3 for an early metal's d and 0.7 for a metal's p."}, "notes": ["Our DFT code projects the states on free atoms' orbitals, made orthogonal by Löwdin's method, and our own script averages over energy, so counts and shares are approximate.", "A shell's centre is the mean energy of the middle 80% of its filled states, over all its element's atoms, and its marks are the means around their 10% and 90% points. Its count includes its share of the bonds, so a formally empty shell has one too.", "What a shell has below the lowest energy that is counted, as in the 2s bands of N, O and F, is left out, so its count can be short.", "Energies are from the Fermi level, and states are counted down to −12 eV, or −17 for Bi 6s. A shell may have gaps between its marks, so its centre is a mean and needn't be a level. Weight in a distant band can pull a mark far out, and the centre too.", "Densities of states are of both spins, and are converged to about 5%, except beside narrow peaks and in dips. Those at the Fermi level are averaged over about 0.1 eV, so beside a steep edge they take in its tail.", "The rest of the states lies in shells that aren't named, such as most elements' outer s, or in no orbital, as between the atoms. Most metals' empty p shells aren't projected on, so their neighbours' counts and shares take in part of that weight.", "The d shell of La is wide enough to take in part of the neighbours' states, so its weight in the filled states and at the Fermi level can be too high.", "The f shell of La is empty in the free atom, so its count is mixed in from other states, and its weight in the filled states and at the Fermi level depends much on the projection.", "These states are calculated without spin–orbit coupling, which would split Bi 6p."], "structure": {"cell": {"a": 4.084, "c": 14.402}, "sites": [["La", "4e", 0, 0, 0.3392], ["Bi", "2a", 0, 0, 0], ["N", "2c", 0, 0.5, 0.25], ["F", "2d", 0, 0.5, 0.75]], "relaxed_in": "r²SCAN", "starting_structure": "a calculated one from the Alexandria database"}, "values": {"filled_shells": {"La 5d": {"electrons_per_atom": 1.5, "centre_eV": -3.25, "lower_mark_eV": -9.5, "upper_mark_eV": -1.1}, "La 4f": {"electrons_per_atom": 0.2, "centre_eV": -2.18, "lower_mark_eV": -7.3, "upper_mark_eV": -0.7}, "Bi 6s": {"electrons_per_atom": 1.8, "centre_eV": -10.27, "lower_mark_eV": -10.6, "upper_mark_eV": -9.5}, "Bi 6p": {"electrons_per_atom": 3.7, "centre_eV": -1.6, "lower_mark_eV": -2.8, "upper_mark_eV": -0.6}, "N 2p": {"electrons_per_atom": 3.9, "centre_eV": -2.02, "lower_mark_eV": -2.8, "upper_mark_eV": -1.0}, "F 2p": {"electrons_per_atom": 5.3, "centre_eV": -7.77, "lower_mark_eV": -8.1, "upper_mark_eV": -7.5}}, "states_at_the_fermi_level_per_eV_per_atom": 0.17, "mean_states_per_eV_per_atom_in_ranges_from_the_fermi_level": {"−1.5 to 0 eV": 0.46, "−0.3 to 0 eV": 0.17, "0 to 0.3 eV": 0.18, "0 to 1.5 eV": 0.13}, "shares_at_the_fermi_level_percent": {"Bi 6p": 67, "La 5d": 15, "N 2p": 6, "La 4f": 6, "Bi 6s": 1, "the rest": 5}, "states_at_the_fermi_level_per_eV_per_atom_of_its_element": {"La 5d": 0.062, "La 4f": 0.024, "Bi 6s": 0.011, "Bi 6p": 0.56, "N 2p": 0.05, "F 2p": 0.003}}, "ground_state": {"method": "r²SCAN", "program": "our DFT code", "energy_above_hull_meV_per_atom": 42, "magnetic_order": "none"}, "notes_on_the_results": {"notes": ["Within 1.5 eV of the Fermi level the density of states, per eV and atom and averaged over about 0.1 eV, is highest (1.21) at −1.10 eV. It stays above half of that from −1.28 to −0.93 eV. Unaveraged, it is under 0.002, as in a gap or a very light band, from about +0.94 to +1.59 eV."]}, "run_times": {"this_property": ["Our DFT code, r²SCAN single point with density of states (5 atoms, 9×9×9 k-mesh, 17×17×17 k-mesh for the density of states): 27 s on 16 vCPUs (AMD EPYC)."]}}